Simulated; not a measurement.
{"formula": "KNaIn2Br4", "space_group": "P2/m", "property": "relaxed structure and formation energy", "method": {"name": "r²SCAN+rVV10", "program": "dft"}, "notes": ["A learned potential took the relaxation's first steps, and DFT finished it. No distortion of lower symmetry was looked for, except any that an order of spins or orbitals brings, so the crystal may be unstable against one.", "The hull is built from a list of measured and predicted phases of these elements, in the same method. Most of those were relaxed by a learned potential and then loosely by DFT, which in a few left the potential's cell as it was.", "A label such as In1 counts that element's sites, in the structure's order.", "The formation energy is relative to bcc K, bcc Na, fcc In and solid Br₂.", "Our list of phases has no other structure of this formula, so none was compared.", "The gap of a halide in r²SCAN+rVV10 is typically 25 to 35% too narrow, by our tests."], "structure": {"cell": {"a": 7.746, "b": 4.46, "c": 8.05, "beta": 108.58}, "sites": [["K", "1a", 0, 0, 0], ["Na", "1e", 0.5, 0.5, 0], ["In", "1f", 0, 0.5, 0.5], ["In", "1g", 0.5, 0, 0.5], ["Br", "2m", 0.2701, 0, 0.7739], ["Br", "2n", 0.2586, 0.5, 0.2333]], "relaxed_in": "r²SCAN+rVV10", "before_relaxation": {"source": "a calculated one from the Alexandria database", "space_group": "P2/m", "cell": {"a": 7.981, "b": 4.603, "c": 8.092, "beta": 109.15}, "sites": [["K", "1a", 0, 0, 0], ["Na", "1e", 0.5, 0.5, 0], ["In", "1f", 0, 0.5, 0.5], ["In", "1g", 0.5, 0, 0.5], ["Br", "2m", 0.2673, 0, 0.7699], ["Br", "2n", 0.2591, 0.5, 0.2353]]}}, "values": {"formation_energy_eV_per_atom": -1.255, "energy_above_hull_meV_per_atom": 60, "cohesive_energy_eV_per_atom": 2.91, "band_gap_eV": 2.48, "gap_is_direct": false, "least_direct_gap_eV": 2.68, "density_g_per_cm3": 3.85, "volume_Å3_per_atom": 32.95, "magnetic_order": "none", "dimensions_of_bonding": 3, "is_polar": false, "nearest_neighbours_Å": {"Na–Br": 3.04, "K–Br": 3.18, "In–Br": 3.24}, "neighbours": {"K": "6 Br at 3.18 Å [KBr₆ octahedron, angles 86 to 94°]", "Na": "6 Br (2 at 3.04 and 4 at 3.06 Å) [NaBr₆ octahedron, angles 87 to 93°]", "In1": "6 Br (4 at 3.36 and 2 at 3.37 Å) [InBr₆ octahedron, angles 83 to 97°]", "In2": "6 Br (4 at 3.24 and 2 at 3.25 Å) [InBr₆ octahedron, angles 83 to 97°]", "Br1": "2 Na at 3.06 Å, 1 K at 3.18 Å and 3 In (1 at 3.25 and 2 at 3.36 Å)", "Br2": "1 Na at 3.04 Å, 2 K at 3.18 Å and 3 In (2 at 3.24 and 1 at 3.37 Å)"}, "lowest_mixture_of_other_formulas": [{"formula": "InBr", "space_group": "Cmcm", "share_of_atoms": 0.5, "formation_energy_eV_per_atom": -0.741, "structure_is_from": "the Materials Project"}, {"formula": "KBr", "space_group": "Fm-3m", "share_of_atoms": 0.25, "formation_energy_eV_per_atom": -1.979, "structure_is_from": "the Materials Project"}, {"formula": "NaBr", "space_group": "Fm-3m", "share_of_atoms": 0.25, "formation_energy_eV_per_atom": -1.8, "structure_is_from": "the Materials Project"}], "energy_above_that_mixture_meV_per_atom": 60}, "notes_on_the_results": {"notes": ["Through its 6 Br, Na shares edges with 2 Na and 6 In, and corners with 6 In. Through its 6 Br, In1 shares edges with 2 Na and 6 In, and corners with 6 Na. Through its 6 Br, In2 shares edges with 4 Na and 6 In. That count leaves out K.", "No moments survive from a start with parallel spins.", "The band gap is indirect, from the zone-boundary point k = (0, 0, 0.5) to the zone-boundary point k = (0.5, 0.5, −0.5). The least direct gap lies at the zone-boundary point k = (0, 0, 0.5). Here k is in the reciprocal axes of the conventional cell."], "on_the_method": {"known_error": "On compounds with a large volume per atom in our tests, it missed measured formation enthalpies by 0.06 eV per atom and volumes by 1.7% on average. Its competing phases and elements may have used any of our builds. Put on one zero, their energies agreed within 0.13 meV per atom in nine of ten, but about one magnetic run in fifty ended in another state."}}, "run_times": {"relaxation_and_ground_state": ["The learned potential PET-MAD, first guess at the structure, which DFT may not use (8 atoms): 17 s on 4 vCPUs (Intel Xeon).", "r²SCAN+rVV10 single point (8 atoms, 32 k-points, spin-polarised): 11 s on 4 vCPUs (Intel Xeon).", "r²SCAN+rVV10 relaxation (8 atoms, 32 k-points, 6 steps): 18 s on 4 vCPUs (Intel Xeon).", "r²SCAN+rVV10 relaxation (8 atoms, 144 k-points, 2 steps): 5 s on 16 vCPUs (AMD EPYC).", "r²SCAN+rVV10 single point with band energies (8 atoms, 36 k-points, bands at 97 k-points): 3 s on 16 vCPUs (AMD EPYC).", "r²SCAN+rVV10 single point with band energies (8 atoms, 36 k-points, bands at 33 k-points): 13 s on 4 vCPUs (Intel Xeon).", "Together these used 6.1 vCPU-minutes."]}}